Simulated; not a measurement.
{"formula": "Sr2CrZrO6", "space_group": "I4/m", "property": "Bader charges", "method": {"name": "r²SCAN+U (U = 1 eV on Cr), with Bader's analysis of the density", "program": "our DFT code", "known_error": "In our tests on over 100 crystals, our DFT code's and VASP's mean charges of an element differed by 0.01 e in the median, and by about 0.3 e at most, in perchlorates, where our DFT code's match a calculation with all the electrons."}, "notes": ["Sites are numbered by element in the order of the structure's list, and are given only where an element's atoms differ by 0.05 e or more.", "A Bader charge is not an oxidation state: in a salt it's usually smaller, and in an alloy it also counts how the atoms share the space.", "Our own script averages the atoms' charges, and gives any maximum of the density on a bond between two like atoms of a non-metal or metalloid to those atoms.", "The remaining notes are on the crystal's structure and ground state.", "r²SCAN+U can choose the wrong magnetic order, or give one to a crystal that really has none.", "With a U, an order of the d orbitals can distort a crystal far more than it really does."], "caution": "The crystal's structure or ground state is in some doubt; see the notes after the results.", "values": {"mean_charges_e": {"Sr": 1.62, "Cr": 2.12, "Zr": 2.6, "O": -1.33}, "charges_of_unlike_sites_e": {"O1": -1.36, "O2": -1.31}, "mean_basin_volumes_Å3": {"Sr": 15.8, "Cr": 6.7, "Zr": 9.7, "O": 12.8}}, "structure": {"cell": {"a": 5.556, "c": 8.095}, "sites": [["Sr", "4d", 0, 0.5, 0.25], ["Cr", "2a", 0, 0, 0], ["Zr", "2b", 0, 0, 0.5], ["O", "4e", 0, 0, 0.2442], ["O", "8h", 0.201, 0.2748, 0]], "relaxed_in": "r²SCAN+U (U = 1 eV on Cr)", "starting_structure": "a calculated one from the Materials Project"}, "ground_state": {"method": "r²SCAN+U", "program": "our DFT code", "energy_above_hull_meV_per_atom": 25, "magnetic_order": "antiferromagnetic"}, "notes_on_the_results": {"notes": ["The remaining notes are on the crystal's structure and ground state.", "The crystal's relaxation began in space group I4/mmm with 10 atoms in the primitive cell, and didn't keep that symmetry.", "Against the structure on which the magnetic orders were first compared, the lowest one's relaxation strains the crystal by up to 1.6% and shifts atoms by up to 0.21 Å.", "In our tests on oxides of tetravalent or pentavalent Cr, so narrow a gap in r²SCAN with a U was typically a quarter of HSE06's. So it may be several times too narrow, though the only one that we could set against measurement was too wide."]}, "run_times": {"this_property": ["Our DFT code, r²SCAN+U single point with Bader charges (20 atoms, 420 k-points, spin-polarised): 2.0 min on 16 vCPUs (AMD EPYC)."]}}